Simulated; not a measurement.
{"formula": "As2Se3", "space_group": "C2/m", "property": "a dopant's or impurity's charge states, levels and formation energy", "of": {"defect": "Ir on As's site", "site": ["As", "4i", 0.2954, 0, 0.8623]}, "series": ["Guests on As's site in As2Se3 (C2/m)", "Ir on As's site in different crystals"], "results": {"r²SCAN+rVV10": {"method": {"name": "r²SCAN+rVV10 supercell at one k-point, searched from several starting structures in PBEsol, corrected for its size, and set against HSE06's band edges, with the energies of the states that are stable or nearly so from a larger supercell of 100 atoms at four k-points", "program": "VASP 6.6.1 for the supercells and the alignment of the band edges, and our DFT code for the host's permittivities, gap in HSE06 and competing phases, with our own scripts for the search, the relaxations and the size correction", "known_error": "As it's run here, against 33 measured levels of 4d and 5d metals on a site (21 in Si or Ge), this method was 0.18 eV off on average, or 14% of the gap (35% at worst), and mostly too high, where guessing mid-gap is 26% off. Any that it didn't find in the gap (5) count as at its edge. That passed our mark. For impurities of all sorts it missed our pass mark in Ge, since it lacked over a fifth of the levels and it often mistook the change from one guest to another: 29 levels were 24% of the gap off on average, and mostly too high. The tests of the method as it's run here weren't blind: the calculation, and our rules for which values count, were refined after results on those cases had been seen, though nothing was fitted to them. Formation energies were checked only for 8 interstitial 3d metals in Si, and were 0.43 eV (16%) from measured ones on average, and mostly too low.", "formation_energies": "They are VASP's, all raised by 0.02 eV, which is our DFT code's difference from it on single points at a charge of 0, each with its own elements. That is because VASP's PAW files here are lighter."}, "values": {"host_band_gap_in_HSE06_eV": 1.06, "stable_charges": [0], "further_charges_may_be_stable": true, "transition_levels": [], "formation_energy_with_fermi_level_at_valence_band_top_eV": {"+2": 0.66, "0": 0.63}, "formation_energy_with_fermi_level_in_mid_gap_eV": 0.63, "growth_for_these_energies": {"favours_the_defect": "most", "chemical_potentials_from_elements_at_0_K_eV": {"Ir": -1.58, "As": -0.31}, "in_equilibrium_with": ["elemental Se", "solid IrAsSe from OQMD"]}}, "bader_charges": {"method": "Bader's partition of r²SCAN+rVV10's density in our DFT code, on VASP's structures and spins, in units of e. They are usually much smaller than formal charges.", "by_the_cell's_charge": {"0": {"guest": 0.29, "atom_that_it_replaces": 0.66, "nearest_neighbours": [{"element": "Se", "count": 6, "mean_charge": -0.32, "in_the_perfect_crystal": -0.4}]}, "−2": {"guest": 0.26, "atom_that_it_replaces": 0.66, "nearest_neighbours": [{"element": "Se", "count": 6, "mean_charge": -0.36, "in_the_perfect_crystal": -0.4}]}}}, "second_code": {"method": "Our DFT code repeated the stable states in r²SCAN+rVV10 as single points on VASP's structures and spins, with its own PAW files and its own energies of the elements. It then searched each for a lower electronic state, with the spin free and the atoms held. The structures, the band edges, any change in a larger supercell and any hydrogen-like estimate are taken from the first calculation, so those aren't checked.", "formation_energy_from_the_elements_in_mid_gap": {"VASP_eV": -0.66, "dft_eV": -0.64, "difference_as_percent": 2.7}, "search_by_charge": {"0": "It found no state more than 0.05 eV lower.", "−2": "It found no state more than 0.05 eV lower."}}}, "HSE06": {"method": {"name": "HSE06 supercell at one k-point, with the atoms relaxed from where r²SCAN+rVV10 left them after a search in PBEsol, and corrected for its size, with r²SCAN+rVV10's changes of energy in a larger supercell of 100 atoms at four k-points", "program": "Our DFT code, after the semilocal runs in VASP 6.6.1, with our own scripts for the search, the relaxations and the size correction", "known_error": "As it's run here, against 33 measured levels of 4d and 5d metals on a site (21 in Si or Ge), this method was 0.12 eV off on average, or 10% of the gap (32% at worst), and mostly too high, where guessing mid-gap is 26% off. Any that it didn't find in the gap (6) count as at its edge. That passed our mark. For impurities of all sorts it missed our pass mark in Ge, since it lacked over a fifth of the levels and it often mistook the change from one guest to another: 30 levels were 24% of the gap off on average, and mostly too high. The tests of the method as it's run here weren't blind: the calculation, and our rules for which values count, were refined after results on those cases had been seen, though nothing was fitted to them."}, "values": {"host_band_gap_eV": 1.02, "stable_charges": null, "transition_levels": [{"charges": "0/-2", "above_valence_band_eV": null, "below_conduction_band_eV": null}]}}, "DD-RSH-CAM": {"method": {"name": "DD-RSH-CAM supercell at one k-point, with the atoms relaxed from where r²SCAN+rVV10 left them after a search in PBEsol, and corrected for its size, with r²SCAN+rVV10's changes of energy in a larger supercell of 100 atoms at four k-points", "program": "Our DFT code, after the semilocal runs in VASP 6.6.1, with our own scripts for the search, the relaxations and the size correction", "known_error": "As it's run here, against 31 measured levels of 4d and 5d metals on a site (21 in Si or Ge), this method was 0.17 eV off on average, or 13% of the gap (32% at worst), and mostly too high, where guessing mid-gap is 25% off. Any that it didn't find in the gap (6) count as at its edge. That passed our mark. It gave no value for 2 more. For impurities of all sorts it missed our pass mark in Ge, since it lacked over a fifth of the levels and it often mistook the change from one guest to another: 30 levels were 23% of the gap off on average, and mostly too high. The tests of the method as it's run here weren't blind: the calculation, and our rules for which values count, were refined after results on those cases had been seen, though nothing was fitted to them."}, "values": {"host_band_gap_eV": 0.94, "stable_charges": null, "transition_levels": [{"charges": "0/-2", "above_valence_band_eV": null, "below_conduction_band_eV": null}]}}}, "agreement": "This defect has settled charges or levels only in r²SCAN+rVV10, so no other functional confirms them.", "formation_energy_from_the_elements_in_mid_gap": {"about": "The guest comes from its element at 0 K, and any atom that it replaces returns to its own, so no compound limits their chemical potentials. The Fermi level is in the middle of HSE06's gap, and each method has its own lowest charge there. The elements have r²SCAN's structures and magnetic orders in each method, but for weak moments and moves worth under 0.05 eV, and any change that r²SCAN found in a larger supercell is added in each. Unless it's noted otherwise, the r²SCAN and rev-vdW-DF2 values are VASP's, shifted by our DFT code's difference from it on single points in r²SCAN. The HSE06 value comes from the same code and supercells as its levels, with no dispersion forces. The rev-vdW-DF2 value comes from single points in VASP on r²SCAN's structures and spins, at each charge within 0.5 eV of the lowest in r²SCAN. HSE06's and rev-vdW-DF2's formation energies haven't been checked against measurements.", "r²SCAN+rVV10": {"program": "VASP, shifted towards our DFT code", "charge": 0, "energy_eV": -0.64}, "HSE06": {"no_value": "It isn't settled in this method."}, "rev-vdW-DF2": {"program": "VASP, shifted towards our DFT code", "charge": 0, "energy_eV": -0.26}, "agreement": {"on_the_sign": "they agree", "spread_eV": 0.38, "spread_as_percent_of_the_mean_size": 84}}, "explaining_quantities": {"about": "These are for the first supercell, and the charges that came out stable, except those whose energy is only an estimate. Each functional relaxes from the last one's structure, and stops once it's predicted to gain under 8 meV more (16 in r²SCAN, after its first step), so distances may be a few hundredths of an Å off its own minimum, or still the last one's. One k-point can split bonds that should be equal, by as much as 6% for a soft centre in a narrow gap, and so a splitting of that size doesn't show a real distortion. A guest's move off its site may be false too. Orbitals are Kohn–Sham ones at the supercell's one k-point, which misses the band edges, and count from that functional's own valence-band top with no correction for the cell's charge, so they aren't transition levels. The nearest atoms needn't all be bonded.", "host_band_edges_on_r²SCAN+rVV10's_structure_with_the_mean_potentials_aligned": {"r²SCAN+rVV10": {"valence_band_top_eV": 0.0, "conduction_band_bottom_eV": 0.74}, "HSE06": {"valence_band_top_eV": -0.15, "conduction_band_bottom_eV": 0.91}}, "host_static_permittivity_in_r²SCAN_principal_values": [13.2, 77.5, 100.7], "r²SCAN+rVV10": {"moments_and_shares": "within VASP's atomic spheres", "nearest_atoms_of_the_replaced_atom_Å": {"Se": [2.53, 2.61, 2.61, 2.76, 2.76, 2.83]}, "by_charge": {"0": {"nearest_atoms_Å": {"Se": [2.48, 2.5, 2.51, 2.51, 2.52, 2.52]}, "guest_off_its_site_Å": 0.18, "largest_move_of_a_host_atom_Å": 0.26, "the_cell's_moment_μB": 0, "highest_filled_orbital": {"eV": -0.04, "percent_on_the_guest": 14}, "lowest_empty_orbital": {"eV": 1.01, "percent_on_the_guest": 1}}, "-2": {"is_settled": false, "nearest_atoms_Å": {"Se": [2.47, 2.49, 2.5, 2.5, 2.51, 2.53]}, "guest_off_its_site_Å": 0.24, "largest_move_of_a_host_atom_Å": 0.55, "the_cell's_moment_μB": 0, "highest_filled_orbital": {"eV": 0.24, "percent_on_the_guest": 10}, "lowest_empty_orbital": {"eV": 1.03, "percent_on_the_guest": 2}}}}, "HSE06": {"moments_and_shares": "Hirshfeld's and Voronoi's, in our DFT code", "nearest_atoms_of_the_replaced_atom_Å": {"Se": [2.51, 2.6, 2.6, 2.76, 2.76, 2.83]}, "by_charge": {"+2": {"is_settled": false, "nearest_atoms_Å": {"Se": [2.44, 2.45, 2.46, 2.51, 2.53, 2.54]}, "guest_off_its_site_Å": 0.21, "largest_move_of_a_host_atom_Å": 0.28, "the_cell's_moment_μB": 0, "highest_filled_orbital": {"eV": -0.09, "percent_on_the_guest": 9}, "lowest_empty_orbital": {"eV": 0.39, "percent_on_the_guest": 7}}, "0": {"is_settled": false, "nearest_atoms_Å": {"Se": [2.46, 2.49, 2.5, 2.5, 2.51, 2.51]}, "guest_off_its_site_Å": 0.19, "largest_move_of_a_host_atom_Å": 0.28, "the_cell's_moment_μB": 0, "highest_filled_orbital": {"eV": -0.09, "percent_on_the_guest": 4}, "lowest_empty_orbital": {"eV": 1.37, "percent_on_the_guest": 1}}, "-2": {"is_settled": false, "nearest_atoms_Å": {"Se": [2.46, 2.48, 2.49, 2.49, 2.5, 2.52]}, "guest_off_its_site_Å": 0.26, "largest_move_of_a_host_atom_Å": 0.59, "the_cell's_moment_μB": 0, "highest_filled_orbital": {"eV": 0.17, "percent_on_the_guest": 5}, "lowest_empty_orbital": {"eV": 1.38, "percent_on_the_guest": 1}}}}, "DD-RSH-CAM": {"moments_and_shares": "Hirshfeld's and Voronoi's, in our DFT code", "nearest_atoms_of_the_replaced_atom_Å": {"Se": [2.52, 2.6, 2.6, 2.76, 2.76, 2.82]}, "by_charge": {"0": {"is_settled": false, "nearest_atoms_Å": {"Se": [2.46, 2.49, 2.5, 2.5, 2.51, 2.51]}, "guest_off_its_site_Å": 0.19, "largest_move_of_a_host_atom_Å": 0.27, "the_cell's_moment_μB": 0, "highest_filled_orbital": {"eV": -0.09, "percent_on_the_guest": 3}, "lowest_empty_orbital": {"eV": 1.27, "percent_on_the_guest": 1}}, "-2": {"is_settled": false, "nearest_atoms_Å": {"Se": [2.47, 2.48, 2.49, 2.49, 2.5, 2.53]}, "guest_off_its_site_Å": 0.25, "largest_move_of_a_host_atom_Å": 0.59, "the_cell's_moment_μB": 0, "highest_filled_orbital": {"eV": 0.16, "percent_on_the_guest": 4}, "lowest_empty_orbital": {"eV": 1.29, "percent_on_the_guest": 1}}}}}, "structure": {"host": {"relaxed_in": "r²SCAN+rVV10", "relaxed_by": "our DFT code", "cell": {"a": 13.681, "b": 3.733, "c": 9.505, "beta": 94.74}, "sites": [["As", "4i", 0.1153, 0, 0.4327], ["As", "4i", 0.2954, 0, 0.8623], ["Se", "4i", 0.131, 0, 0.966], ["Se", "4i", 0.2728, 0, 0.3345], ["Se", "4i", 0.4666, 0, 0.7111]], "starting_structure": "a measured one from the Crystallography Open Database"}, "defect_in_r²SCAN+rVV10": {"supercell_vectors_Å": [[-0.808, 0.0, 9.471], [6.841, -9.333, 0.016], [6.841, 9.333, 0.016]], "the_16_nearest_atoms_from_the_guest_by_charge_Å": {"0": [["Se", 2.15, 0.0, -1.24], ["Se", -2.21, 0.0, 1.16], ["Se", -0.74, 1.76, -1.62], ["Se", -0.74, -1.77, -1.62], ["Se", 0.77, -1.74, 1.65], ["Se", 0.77, 1.74, 1.65], ["As", 1.44, -1.96, -2.72], ["As", 1.44, 1.95, -2.72], ["As", -1.49, -1.83, 2.78], ["As", -1.49, 1.84, 2.78], ["As", -0.02, 3.74, 0.17], ["As", -0.02, -3.74, 0.17], ["As", -2.21, 0.0, -3.93], ["Se", -2.35, 3.71, 1.15], ["Se", -2.35, -3.71, 1.15], ["Se", 2.42, -3.75, -1.28]], "-2, not settled": [["Se", 2.15, -0.03, -1.21], ["Se", -0.99, -1.81, -1.4], ["Se", -0.72, 1.74, -1.65], ["Se", -2.19, 0.01, 1.22], ["Se", 0.79, -1.76, 1.6], ["Se", 0.81, 1.75, 1.65], ["As", -0.13, -3.61, 0.05], ["As", -1.47, 1.87, 2.74], ["As", -1.45, -1.86, 2.84], ["As", 1.43, 1.99, -2.77], ["As", -0.06, 3.77, 0.24], ["As", 1.73, -1.93, -2.8], ["As", -2.0, -0.02, -3.84], ["Se", -2.36, 3.61, 1.16], ["Se", -2.39, -3.75, 1.26], ["Se", 2.39, -3.77, -1.26]]}}}, "notes": {"on all the methods": ["Charges from +4 to −2 were calculated, in a supercell of 50 atoms whose images lie 9.5 Å apart. There, at one mean-value k-point, away from Γ, VASP relaxed 112 defect structures with PBEsol, and then, with r²SCAN+rVV10, the best at each charge that the defect held. A relaxation stops, often at its first step in the second functional, once it is predicted to gain under 4 meV more in the first or 8 meV in the second (16 after its first step), and that gain is counted. One that runs out of steps may have up to 50 meV left. The size correction (after Kumagai and Oba) uses a static permittivity of 13 to 101 by axis. Of the structures in PBEsol, 24 began from random distortions on the reported site, at charges of +2, +1, 0 and −2. Where PBEsol left other forms near the best there, the lowest few were relaxed in r²SCAN+rVV10 too. That stage found no clearly lower state that is counted. Since the first supercell's size can decide between close structures, one more of them, at a charge of −2, was relaxed in r²SCAN+rVV10 in a larger one too. No clearly lower state came of that. Each of two sites of As had its own search through the charges. The numbers here are for the site As2, on which the defect costs least in r²SCAN+rVV10, to within 0.1 eV, in mid-gap.", "The levels on the other site are only for information, and are from r²SCAN+rVV10's energies in the first supercell, counted from HSE06's valence-band top. On As1 it costs 0.57 eV more in mid-gap, and has (0/−2) at 0.21 eV.", "An electron that might trap itself beside it wasn't sought.", "Only the nearest neighbours are listed, so longer bonds may be left out.", "An element's sites are numbered in the order in which the structure lists them.", "Every value leaves out spin–orbit coupling, which in r²SCAN+rVV10 hardly changes the host's gap. It is strong in the 5d shell of Ir, so any level or spin that involves that shell is less sure.", "The host was relaxed with its symmetry kept. On a coarser k-mesh that both codes took, VASP's gap with the supercell's PAW files differs from our DFT code's in HSE06 by −0.013 eV (−1.2%), and in DD-RSH-CAM by +0.009 eV (+0.9%).", "DD-RSH-CAM's share of exact exchange comes from the electronic permittivity in r²SCAN, and wasn't made self-consistent. Fitted to the screening in the random-phase approximation on r²SCAN's bands, its inverse range is 1.22 Å⁻¹.", "The search can still miss a lower structure. In 91 settled defects of a random sample, twelve further random starting structures at each charge that they held lowered the least energy at some Fermi level by over 0.1 eV in 11, in r²SCAN's first supercell. The median of those falls was 0.4 eV (17% of the gap), and the largest 1.9 eV. Counting unstable charges too, 27 of 424 states fell by over 0.1 eV. This record's values include no such further random structures.", "To scale any error here, 0.1 eV is 9.4% of this crystal's gap in HSE06. The tests and other runs of ours that the methods' notes cite mostly used earlier builds of the programs."], "on r²SCAN+rVV10": ["Aligned by the mean electrostatic potential, HSE06's valence-band top lies 0.15 eV below r²SCAN+rVV10's, and its conduction-band bottom 0.17 eV above r²SCAN+rVV10's, whose gap is 0.74 eV with the supercell's settings. Unless it is said below, a deep level stays put while those edges move, so its depth changes by that edge's shift.", "With r²SCAN+rVV10, VASP also relaxed the states that are stable or nearly so in a larger supercell, of 100 atoms whose images lie 13.7 Å apart, and corrected them likewise. That changed their energies by +0.18 eV at +2, +0.15 eV at +1, +0.20 eV at 0 and +0.26 eV at −2. In that cell they and the perfect crystal were last relaxed with four k-points in place of one, which by itself changed their energies by up to 0.08 eV, except that a state with a trapped or a widely spread carrier kept one, and takes that change from a state without it. The results include those changes, while the structures are the first cell's. Any other charge takes the change of the nearest one that was repeated. Counting from the valence-band top, the first cell alone gave (0/−2) unsettled at 0.89 eV. A still larger cell might move the formation energy by up to as much again, either way.", "No positive state was found to be stable in the gap (though the crossing (+2/0) lies only 0.02 eV inside the valence band).", "At a charge of 0, it has 6 Se at 2.48 to 2.52 Å, where As had 6 Se at 2.53 to 2.85 Å. At a charge of −2, it has 6 Se at 2.47 to 2.53 Å, where As had 6 Se at 2.53 to 2.85 Å.", "Where Ir has a partly filled d or f shell, its levels are less sure, since r²SCAN misplaces such a shell.", "These further numbers aren't settled. A state at a charge of +1 isn't counted, since a carrier is too loosely held for this method to be trusted on its energy. If it is counted, then by r²SCAN+rVV10's own states, at +4, +2, +1, 0 and −2, (+1/0) lies 0.05 eV above the valence-band top. A carrier in a wide orbital is counted from its band edge there, and moves with it from r²SCAN to HSE06. The energy of so spread a hole depends on the cell. At its one k-point, the perfect crystal's highest filled level lies 0.14 eV below the valence-band top. With a calculated band mass of 0.57 free-electron masses, a hydrogen-like model would bind the hole at a charge of −1 by roughly 0.014 eV.", "At a charge of −2, but for the move of the conduction-band bottom to HSE06's, electrons are bound hardly more deeply than in the perfect crystal, if at all, and may lie on the host. So that charge isn't counted. Whether a charge more negative than 0 is stable isn't known, since that turns on an energy that this method can't give.", "These numbers aren't settled, and are only for information. With the Fermi level at the valence-band top, the formation energy came out at 2.47 eV at a charge of −2. Counted from the valence-band top, the runs put the level (0/−2) at 0.92 eV.", "At a charge of +2, where it isn't stable, the last carriers may be the band's own, which only so small a cell holds near the defect.", "The chemical potentials rest on energies at 0 K in r²SCAN+rVV10, by our DFT code, of the elements, the host and any competing phases, each relaxed within its symmetry and searched for lower magnetic states in small cells. Those phases were picked from lists of known and predicted crystals by earlier calculations and learned potentials' estimates, so one may have been missed. Unmeasured cells that seem to be only the host with a little of the guest weren't counted.", "The potentials depend on a compound of which our lists have no measured structure. If it isn't really so stable, the defect would usually cost less."], "on HSE06": ["Our DFT code then relaxed the perfect cell and five of the defect's structures in HSE06, on the same lattice but without dispersion forces. The perfect cell's atoms moved by up to 0.03 Å, which gained 0.09 eV, and the defect's structures were given the same moves beforehand. The valence-band top and the gap of 1.02 eV are HSE06's by our DFT code for the crystal's own cell, whose atoms were relaxed likewise, but on a k-mesh and with its symmetry kept. That narrowed the gap by 0.04 eV.", "The study in r²SCAN has these doubts. At a charge of −2, but for the move of the conduction-band bottom to HSE06's, electrons are bound hardly more deeply than in the perfect crystal, if at all, and may lie on the host. So that charge isn't counted. Whether a charge more negative than 0 is stable isn't known, since that turns on an energy that this method can't give. The hybrid started only from its structures, so a level beside a charge of −2 isn't settled here either.", "A carrier is widely spread in the hybrid. In so small a cell such a hole's exchange with itself and the size correction tend to make its level too deep, and it may really be shallow. The levels beside a charge of +2 aren't settled.", "A charge of +2 isn't counted, since its last carriers are probably the band's own, which only so small a cell holds near the defect.", "At each structure's end our DFT code searched for a lower electronic state, with the net spin free. The atoms were held in that search, so it can miss a state that is lower only once they have moved. For the states that count it found none more than 0.03 eV lower.", "With r²SCAN+rVV10, VASP also relaxed the states that are stable or nearly so in a larger supercell, of 100 atoms whose images lie 13.7 Å apart, and corrected them likewise. That changed their energies by +0.18 eV at +2, +0.15 eV at +1, +0.20 eV at 0 and +0.26 eV at −2. In that cell they and the perfect crystal were last relaxed with four k-points in place of one, which by itself changed their energies by up to 0.08 eV, except that a state with a trapped or a widely spread carrier kept one, and takes that change from a state without it. HSE06 wasn't run in that cell, and its energies at those charges are given the same changes. Any other charge takes the change of the nearest one that was repeated.", "As the Fermi level rises through the gap, the defect's charge seems to go from +2 to 0, then −2. (+2/0) isn't settled, and came out 0.09 eV above the valence-band top and 0.93 eV below the conduction-band bottom. It takes more than one electron at once, and there the charge +1 lies at most 0.09 eV higher (which is what a free hole adds to the charge of 0), so the size of any negative U isn't known. (0/−2) isn't settled: at a charge of −1, its hole might trap itself in so polar a crystal, and no distortion that would trap it was calculated. Whatever that state's energy, the charges 0 and −2 cross 0.93 eV above the valence-band top and 0.09 eV below the conduction-band bottom. The charge of 0 may not be stable at all, since the state at a charge of −1 may lie lower.", "Counting from the valence-band top, the study from r²SCAN+rVV10's energies, in HSE06's gap of 1.06 eV on r²SCAN's structure, has (0/−2) unsettled at 0.92 eV. Not all of that study's levels are settled.", "At a charge of 0, it has 6 Se at 2.46 to 2.51 Å, where As had 6 Se at 2.51 to 2.85 Å. At a charge of +2, it has 6 Se at 2.44 to 2.54 Å, where As had 6 Se at 2.51 to 2.85 Å. At a charge of −2, it has 6 Se at 2.46 to 2.52 Å, where As had 6 Se at 2.51 to 2.85 Å, and lies 0.3 Å off the site.", "In HSE06 some of the charge is in a band at a charge of +1, so that state is left out.", "The defect's own relaxation in HSE06 gained 0.10 eV at +2, 0.02 eV at 0 and 0.04 eV at −2. At a charge of +2 a carrier has a wide orbital, which in so small a cell gains up to 0.11 eV too much by exchange with itself, so it may be bound that much less.", "Where Ir has a partly filled d or f shell, its levels are less sure, since its starting structures and spins come from semilocal functionals, and a hybrid too can misplace such a shell. That near the valence-band top, and at so high a charge, (+2/0) may not lie in the gap at all, given the error of the correction for the cell's size.", "These further numbers aren't settled. A state at a charge of +1 isn't counted, since some of the charge is in a band. If it is counted, then by HSE06's own states, at +2, +1, 0 and −2, (+2/+1) lies 0.07 eV above the valence-band top, and (+1/0) lies 0.10 eV above the valence-band top. The energy of so spread a hole depends on the cell. At its one k-point, the perfect crystal's highest filled level lies 0.17 eV below the valence-band top, and the hole gains up to 0.11 eV by exchange with itself."], "on DD-RSH-CAM": ["Our DFT code then relaxed the perfect cell and five of the defect's structures in DD-RSH-CAM, on the same lattice but without dispersion forces. The perfect cell's atoms moved by up to 0.02 Å, which gained 0.05 eV, and the defect's structures were given the same moves beforehand. The valence-band top and the gap of 0.94 eV are DD-RSH-CAM's by our DFT code for the crystal's own cell, whose atoms were relaxed likewise, but on a k-mesh and with its symmetry kept. That narrowed the gap by 0.02 eV. DD-RSH-CAM's share of exact exchange falls from 100% at short range to 6% at long range, which is the inverse of the crystal's electronic permittivity, and is half way between at 0.4 Å.", "The study in r²SCAN has these doubts. At a charge of −2, but for the move of the conduction-band bottom to HSE06's, electrons are bound hardly more deeply than in the perfect crystal, if at all, and may lie on the host. So that charge isn't counted. Whether a charge more negative than 0 is stable isn't known, since that turns on an energy that this method can't give. The hybrid started only from its structures, so a level beside a charge of −2 isn't settled here either.", "At each structure's end our DFT code searched for a lower electronic state, with the net spin free. The atoms were held in that search, so it can miss a state that is lower only once they have moved. For the states that count it found none more than 0.03 eV lower.", "With r²SCAN+rVV10, VASP also relaxed the states that are stable or nearly so in a larger supercell, of 100 atoms whose images lie 13.7 Å apart, and corrected them likewise. That changed their energies by +0.18 eV at +2, +0.15 eV at +1, +0.20 eV at 0 and +0.26 eV at −2. In that cell they and the perfect crystal were last relaxed with four k-points in place of one, which by itself changed their energies by up to 0.08 eV, except that a state with a trapped or a widely spread carrier kept one, and takes that change from a state without it. DD-RSH-CAM wasn't run in that cell, and its energies at those charges are given the same changes. Any other charge takes the change of the nearest one that was repeated.", "As the Fermi level rises through the gap, the defect's charge seems to go from 0 to −2. (0/−2) isn't settled: at a charge of −1, its hole might trap itself in so polar a crystal, and no distortion that would trap it was calculated. Whatever that state's energy, the charges 0 and −2 cross 0.90 eV above the valence-band top and 0.04 eV below the conduction-band bottom. The charge of 0 may not be stable at all, since the state at a charge of −1 may lie lower. No positive state was found to be stable in the gap.", "Counting from the valence-band top, the study from r²SCAN+rVV10's energies, in HSE06's gap of 1.1 eV, has (0/−2) unsettled at 0.92 eV. Not all of that study's levels are settled.", "At a charge of 0, it has 6 Se at 2.46 to 2.51 Å, where As had 6 Se at 2.52 to 2.84 Å. At a charge of −2, it has 6 Se at 2.47 to 2.53 Å, where As had 6 Se at 2.52 to 2.84 Å.", "In DD-RSH-CAM some of the charge is in a band at a charge of +2 and +1, so those are left out.", "The defect's own relaxation in DD-RSH-CAM gained 0.02 eV at 0 and 0.02 eV at −2.", "Where Ir has a partly filled d or f shell, its levels are less sure, since its starting structures and spins come from semilocal functionals, and a hybrid too can misplace such a shell.", "These further numbers aren't settled. A state at a charge of +1 isn't counted, since some of the charge is in a band. If it is counted, then by DD-RSH-CAM's own states, at +2, +1, 0 and −2, (+1/0) lies 0.09 eV above the valence-band top. The energy of so spread a hole depends on the cell. At its one k-point, the perfect crystal's highest filled level lies 0.16 eV below the valence-band top, and the hole gains up to 0.10 eV by exchange with itself."]}, "run_times": ["HSE06 single point, with a search for lower states, in our DFT code (50 atoms): 201 s on 8 vCPUs (Intel Xeon).", "HSE06 relaxation, with a search for lower states, in our DFT code, 7 runs (50 atoms): 228 to 1,157 s each on 8 vCPUs (AMD EPYC, Intel Xeon).", "HSE06 band edges of the host in our DFT code, 2 runs (10 atoms): 59 to 85 s each on 16 vCPUs (Intel Xeon).", "HSE06 relaxation of the host's own cell in our DFT code (10 atoms): 69 s on 8 vCPUs (AMD EPYC).", "DD-RSH-CAM single point, with a search for lower states, in our DFT code (50 atoms): 426 s on 8 vCPUs (Intel Xeon).", "DD-RSH-CAM relaxation, with a search for lower states, in our DFT code, 6 runs (50 atoms): 351 to 1,645 s each on 8 vCPUs (AMD EPYC, Intel Xeon).", "DD-RSH-CAM band edges of the host in our DFT code, 2 runs (10 atoms): 74 to 125 s each on 16 vCPUs (Intel Xeon).", "DD-RSH-CAM relaxation of the host's own cell in our DFT code (10 atoms): 66 s on 8 vCPUs (AMD EPYC).", "HSE06 single point of a reference in our DFT code, 2 runs (1 to 2 atoms): 16 to 73 s each on 8 vCPUs (AMD EPYC, Intel Xeon).", "r²SCAN+rVV10 single point, with a search for lower states, in our DFT code, 3 runs (50 atoms): 58 to 131 s each on 8 vCPUs (AMD EPYC, Intel Xeon).", "r²SCAN+rVV10 single point of a reference in our DFT code, 2 runs (1 to 2 atoms): 6 to 10 s each on 8 vCPUs (AMD EPYC, Intel Xeon)."]}